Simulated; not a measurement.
{"material": "amorphous SiO₂/largely crystalline HfO₂ with an oxide layer of 50% Cs and 50% Nb", "family": "dipole layers between amorphous silica and largely crystalline hafnia", "design": {"dopant": "Cs", "codopant": "Nb", "share": 50}, "added_cations_1e14_per_cm2": {"Cs": 3.63, "Nb": 3.63}, "method": "Learned potentials made this structure. NEP89 quenched the two films, and PET-MAD relaxed them, and then, with every mass set to 25 u, melted the middle of the stack at 5000 K, held it at 3200 K for 4.5 ps, cooled it to 1400 K in 9 ps and then to 100 K, and relaxed it. r²SCAN at 500 eV (PAW, Γ point, dipole correction) then relaxed it for up to 12 steps, towards 0.12 eV/Å. Atoms tagged 0 stayed where the potentials put them, and those tagged 2 moved as one body. The undoped stacks' and crystalline oxides' values were calculated beforehand in the DFT code, with the same PAW files. A threshold shift is the vacuum step of a blank, which is the same stack with a layer of HfO₂, less this stack's.", "check_against_measurements": "This method missed its check: for six elements, differences between mean shifts were 0.32 V off, where 0.25 was allowed and predicting no change gives 0.44. That supports a large change's direction, and not its size. The other quantities are unchecked. No measured shift was compared for Cs. No measured shift was compared for Nb.", "limits": "There is no silicon channel, gate metal or fixed charge, and the layer was put at the interface by hand. The potentials have no explicit long-range electrostatics. PET-MAD's energies favour large dipoles more than r²SCAN's do, so it probably exaggerates differences between layers. The slab's free faces can set its gap. The melt's height is fixed by an assumed volume for each oxide, which the added thickness mostly repeats.", "note": "This is one small glass. Its step scatters from glass to glass by 0.6 to 1.2 V, depending on the layer, so only the mean of many is a prediction. A state's shares are as the DFT code divides it among the atoms, and another division would give other shares.", "zero_of_the_shifts": "The blank only adds HfO₂ to HfO₂, which should shift nothing, yet its vacuum step lies 0.26 ± 0.05 V from that of the stack with no layer, for an unknown cause. So the zero of these shifts is unsure by about that much, and those from the blank were mostly more negative than the measured ones.", "threshold_shift_of_all_cells_V": {"mean": -1.12, "standard_error": 0.103, "cells": 126, "mean_from_the_stack_with_no_layer": -0.86}, "r2SCAN": {"vacuum_step_hafnia_less_silica_eV": -1.344, "slab_gap_eV": 3.613, "highest_filled_state_shares": {"O": 0.94, "Si": 0.0, "Hf": 0.04, "Nb": 0.0, "Cs": 0.01}, "lowest_empty_state_shares": {"O": 0.3, "Si": 0.0, "Hf": 0.06, "Nb": 0.63, "Cs": 0.0}, "threshold_shift_V": 0.571, "largest_force_left_eV_per_angstrom": 0.085, "dopants": {"Cs": {"effective_coordination_number": 6.68, "oxygen_bond_angstrom": 3.181, "share_of_its_oxygens_on_Si": 0.35, "share_of_its_oxygens_on_Hf": 0.61}, "Nb": {"effective_coordination_number": 4.38, "oxygen_bond_angstrom": 1.91, "share_of_its_oxygens_on_Si": 0.4, "share_of_its_oxygens_on_Hf": 0.6}}, "Si_O_Si_bridges": 43, "oxygens_on_one_Si": 10, "O_O_bonds": 0}, "structure_from_the_learned_potentials": {"cell_angstrom": [10.5, 10.5, 30.0], "elements": "O O O O O O Si O O O O Si O Si O O O O O O Si Si O O O Si O O Si Si O O Si O O O Si Si O O O Si O Si O Si O O O O O Si Si Si O O Si Si O Si O Si O Si O O O Si O O O Si O O O Hf O O O Hf Hf Hf O O O Hf Hf O O O O O O O O O O O Hf O O Hf O Hf O Hf O O Hf Hf O O Hf O O Hf Hf Hf O O O O O Hf Hf Hf O O O O O O Hf O O O Hf Hf O O Hf Hf O O O Nb O O O Nb Nb O O O O O O Nb Cs O Cs Cs O Cs", "tags": "10001101011011010100010001101011110100110100101110011000110110110010001012112222121121221212222111111221211221212112211222212111121221121112221211111111111111111111", "positions_angstrom": [[3.14, 7.775, 11.513], [0.661, 9.747, 8.092], [6.392, 0.08, 5.827], [7.056, 6.276, 7.717], [9.346, 1.309, 11.76], [6.637, 4.288, 9.538], [3.548, 4.322, 8.339], [8.808, 10.026, 14.598], [1.014, 5.761, 5.469], [1.517, 9.29, 10.49], [5.495, 8.37, 12.653], [2.032, 4.522, 5.768], [5.153, 6.054, 11.691], [6.514, 9.219, 9.855], [0.21, 8.219, 5.974], [8.699, 1.938, 9.31], [8.786, 9.761, 6.817], [3.718, 5.346, 9.566], [6.623, 9.384, 8.241], [3.448, 2.837, 8.986], [7.683, 5.137, 8.648], [4.238, 8.971, 11.78], [4.848, 4.446, 7.369], [6.923, 8.059, 5.892], [3.56, 4.6, 5.116], [10.432, 5.901, 9.419], [4.861, 3.638, 11.356], [0.083, 6.417, 7.88], [1.515, 10.355, 9.333], [8.781, 2.547, 7.841], [6.822, 7.728, 10.458], [2.554, 4.959, 11.831], [10.156, 7.785, 17.59], [9.51, 6.5, 14.447], [0.452, 0.403, 5.714], [1.157, 2.774, 11.952], [10.4, 6.648, 6.27], [6.131, 1.59, 6.394], [0.648, 4.503, 9.921], [7.497, 6.783, 12.923], [1.228, 3.154, 5.319], [1.074, 4.306, 11.508], [7.602, 1.926, 6.954], [0.953, 1.858, 6.28], [0.672, 6.934, 10.415], [5.069, 4.354, 5.763], [8.823, 5.786, 9.646], [5.016, 9.557, 10.442], [6.835, 2.033, 11.072], [2.431, 1.623, 6.889], [10.278, 2.245, 7.334], [0.506, 1.315, 11.728], [8.179, 1.227, 10.645], [3.51, 1.493, 8.082], [5.62, 2.829, 5.442], [5.017, 1.381, 7.548], [6.317, 7.156, 11.915], [6.459, 3.618, 11.021], [8.871, 6.285, 5.784], [4.025, 5.035, 11.14], [0.835, 1.091, 10.118], [7.275, 6.494, 6.125], [7.465, 4.333, 12.023], [1.512, 7.951, 11.337], [2.263, 4.556, 7.38], [8.531, 4.134, 7.709], [7.665, 10.202, 10.474], [10.399, 9.663, 6.646], [6.222, 5.468, 5.37], [3.064, 0.186, 8.891], [0.774, 8.106, 12.755], [7.186, 9.444, 6.706], [5.787, 6.872, 19.148], [4.024, 10.285, 24.872], [7.397, 1.594, 21.175], [9.97, 8.387, 14.234], [9.26, 2.638, 22.87], [7.52, 7.845, 24.826], [7.526, 10.288, 24.874], [5.772, 3.886, 24.454], [5.634, 2.894, 20.735], [7.523, 1.228, 23.349], [0.43, 1.443, 21.201], [3.962, 4.032, 20.987], [4.022, 2.592, 24.821], [2.276, 2.914, 20.58], [4.027, 6.472, 23.348], [9.273, 0.108, 23.06], [8.875, 9.828, 20.083], [4.021, 5.036, 24.88], [0.733, 9.52, 15.294], [2.266, 2.632, 22.869], [0.527, 5.032, 24.884], [9.268, 7.886, 22.869], [5.775, 0.109, 23.057], [7.905, 0.204, 17.342], [3.578, 9.387, 18.019], [7.579, 7.046, 21.033], [2.235, 7.928, 20.8], [2.641, 3.953, 18.858], [9.416, 7.136, 18.896], [5.776, 9.137, 24.446], [5.769, 2.636, 22.866], [2.868, 7.757, 17.066], [7.522, 5.037, 24.884], [9.409, 2.975, 20.853], [5.708, 4.36, 19.185], [0.517, 2.59, 24.825], [9.27, 3.887, 24.459], [7.493, 0.57, 19.337], [5.775, 5.356, 23.064], [4.109, 1.487, 21.17], [7.523, 6.476, 23.354], [4.053, 6.68, 21.183], [2.241, 1.171, 19.314], [2.277, 9.134, 24.447], [0.527, 6.47, 23.352], [0.32, 0.44, 19.324], [7.768, 4.215, 20.628], [2.282, 7.881, 22.862], [7.516, 2.594, 24.827], [4.03, 7.843, 24.82], [9.275, 5.36, 23.072], [5.6, 8.037, 20.767], [4.023, 1.223, 23.347], [9.495, 8.036, 20.734], [0.792, 9.254, 20.459], [9.23, 1.836, 19.223], [0.544, 3.967, 20.619], [0.532, 7.84, 24.818], [5.641, 1.624, 19.063], [2.275, 5.354, 23.062], [9.274, 9.139, 24.452], [2.518, 7.014, 19.1], [0.053, 1.145, 17.132], [0.525, 10.281, 24.877], [3.847, 5.443, 19.205], [4.11, 0.17, 19.427], [0.534, 6.814, 21.286], [2.271, 0.106, 23.058], [0.522, 1.222, 23.351], [2.273, 3.886, 24.454], [6.072, 9.658, 19.696], [5.776, 7.885, 22.862], [3.089, 0.995, 15.113], [2.398, 10.138, 14.289], [3.617, 10.11, 12.711], [0.944, 7.068, 16.967], [10.386, 4.915, 12.422], [7.246, 5.576, 19.336], [9.51, 10.33, 16.414], [8.308, 4.03, 14.614], [1.038, 0.393, 12.923], [3.991, 6.136, 17.21], [3.843, 9.234, 20.831], [3.195, 8.605, 15.234], [7.886, 5.217, 17.748], [8.704, 5.164, 13.326], [5.718, 3.393, 16.451], [9.156, 8.227, 16.373], [6.353, 7.571, 15.823], [6.258, 0.769, 13.705], [0.068, 9.346, 17.972], [0.214, 4.1, 16.818]]}, "structure_after_r2SCAN": {"cell_angstrom": [10.5, 10.5, 30.0], "elements": "O O O O O O Si O O O O Si O Si O O O O O O Si Si O O O Si O O Si Si O O Si O O O Si Si O O O Si O Si O Si O O O O O Si Si Si O O Si Si O Si O Si O Si O O O Si O O O Si O O O Hf O O O Hf Hf Hf O O O Hf Hf O O O O O O O O O O O Hf O O Hf O Hf O Hf O O Hf Hf O O Hf O O Hf Hf Hf O O O O O Hf Hf Hf O O O O O O Hf O O O Hf Hf O O Hf Hf O O O Nb O O O Nb Nb O O O O O O Nb Cs O Cs Cs O Cs", "tags": "10001101011011010100010001101011110100110100101110011000110110110010001012112222121121221212222111111221211221212112211222212111121221121112221211111111111111111111", "positions_angstrom": [[3.098, 7.866, 11.499], [0.661, 9.747, 8.092], [6.392, 0.08, 5.827], [7.056, 6.276, 7.717], [9.304, 1.377, 11.709], [6.624, 4.316, 9.546], [3.548, 4.322, 8.339], [8.775, 10.367, 14.383], [1.014, 5.761, 5.469], [1.44, 9.361, 10.49], [5.429, 8.478, 12.623], [2.032, 4.522, 5.768], [5.079, 6.133, 11.712], [6.481, 9.241, 9.846], [0.21, 8.219, 5.974], [8.651, 1.944, 9.301], [8.786, 9.761, 6.817], [3.702, 5.355, 9.563], [6.623, 9.384, 8.241], [3.448, 2.837, 8.986], [7.683, 5.137, 8.648], [4.186, 9.08, 11.731], [4.848, 4.446, 7.369], [6.923, 8.059, 5.892], [3.56, 4.6, 5.116], [10.42, 5.934, 9.421], [4.85, 3.706, 11.393], [0.083, 6.417, 7.88], [1.501, 10.396, 9.314], [8.781, 2.547, 7.841], [6.784, 7.757, 10.463], [2.526, 5.006, 11.845], [9.89, 8.187, 17.42], [9.514, 6.714, 14.378], [0.452, 0.403, 5.714], [1.107, 2.835, 11.938], [10.4, 6.648, 6.27], [6.131, 1.59, 6.394], [0.645, 4.546, 9.919], [7.403, 6.889, 12.956], [1.228, 3.154, 5.319], [1.038, 4.373, 11.514], [7.602, 1.926, 6.954], [0.953, 1.858, 6.28], [0.652, 6.984, 10.405], [5.069, 4.354, 5.763], [8.812, 5.804, 9.647], [4.974, 9.586, 10.376], [6.794, 2.092, 11.09], [2.431, 1.623, 6.889], [10.278, 2.245, 7.334], [0.447, 1.399, 11.635], [8.11, 1.264, 10.638], [3.51, 1.493, 8.082], [5.62, 2.829, 5.442], [5.017, 1.381, 7.548], [6.242, 7.235, 11.923], [6.45, 3.687, 11.045], [8.871, 6.285, 5.784], [3.992, 5.081, 11.145], [0.829, 1.173, 10.045], [7.275, 6.494, 6.125], [7.435, 4.419, 12.05], [1.474, 8.018, 11.323], [2.263, 4.556, 7.38], [8.531, 4.134, 7.709], [7.608, 10.236, 10.489], [10.399, 9.663, 6.646], [6.222, 5.468, 5.37], [3.064, 0.186, 8.891], [0.743, 8.189, 12.736], [7.186, 9.444, 6.706], [5.682, 7.533, 18.868], [3.886, 11.011, 24.595], [7.256, 2.359, 20.853], [9.898, 8.63, 14.13], [9.122, 3.364, 22.593], [7.382, 8.571, 24.549], [7.388, 11.014, 24.598], [5.633, 4.612, 24.177], [5.437, 3.513, 20.449], [7.385, 1.953, 23.072], [0.311, 2.095, 20.911], [3.785, 4.687, 20.78], [3.884, 3.318, 24.544], [2.139, 3.507, 20.285], [3.888, 7.198, 23.072], [9.135, 0.834, 22.784], [8.692, 10.498, 19.853], [3.882, 5.761, 24.603], [0.676, 9.702, 15.217], [2.128, 3.358, 22.592], [0.388, 5.758, 24.607], [9.13, 8.612, 22.592], [5.637, 0.835, 22.78], [7.755, 0.702, 17.071], [3.324, 9.898, 17.816], [7.411, 7.781, 20.842], [2.099, 8.598, 20.532], [2.656, 4.47, 18.572], [9.05, 7.62, 18.721], [5.638, 9.863, 24.17], [5.631, 3.361, 22.589], [2.598, 8.224, 16.912], [7.383, 5.763, 24.607], [9.316, 3.624, 20.533], [5.631, 5.019, 19.041], [0.378, 3.316, 24.548], [9.132, 4.613, 24.182], [7.342, 1.239, 19.037], [5.637, 6.082, 22.788], [3.941, 2.136, 20.87], [7.385, 7.201, 23.077], [3.935, 7.357, 20.925], [2.081, 1.748, 19.02], [2.139, 9.86, 24.17], [0.389, 7.195, 23.075], [0.167, 1.016, 19.036], [7.938, 5.047, 20.186], [2.144, 8.607, 22.585], [7.378, 3.32, 24.55], [3.892, 8.569, 24.543], [9.136, 6.086, 22.795], [5.485, 8.694, 20.483], [3.885, 1.949, 23.07], [9.322, 8.708, 20.506], [0.634, 9.903, 20.225], [9.111, 2.451, 18.905], [0.459, 4.598, 20.262], [0.394, 8.566, 24.542], [5.476, 2.256, 18.755], [2.137, 6.08, 22.785], [9.136, 9.864, 24.175], [2.33, 7.53, 18.921], [-0.044, 1.5, 16.867], [0.386, 11.007, 24.601], [3.754, 6.036, 19.047], [3.944, 0.768, 19.12], [0.376, 7.5, 21.018], [2.133, 0.832, 22.781], [0.384, 1.948, 23.074], [2.134, 4.612, 24.178], [5.924, 10.327, 19.424], [5.638, 8.61, 22.585], [2.998, 1.278, 14.929], [2.333, 10.373, 14.154], [3.572, 10.276, 12.59], [0.682, 7.421, 16.891], [10.364, 5.013, 12.415], [7.214, 6.297, 18.947], [9.345, 10.705, 16.194], [8.34, 4.196, 14.616], [0.939, 0.433, 12.81], [3.802, 6.686, 17.03], [3.7, 9.9, 20.564], [3.156, 8.888, 15.068], [7.585, 5.876, 17.292], [8.686, 5.332, 13.333], [5.244, 4.097, 16.183], [8.933, 8.605, 16.17], [6.077, 8.116, 15.654], [6.064, 1.14, 13.802], [-0.208, 9.745, 17.821], [0.231, 4.473, 16.566]]}, "run_times": ["melt and quench of 2 cells with the learned potential PET-MAD, 64 runs (164 atoms): 2,175 to 7,073 s each on 4 vCPUs (AMD EPYC, Intel Xeon).", "r²SCAN relaxation, 127 runs (164 atoms): 113 to 1,420 s each on 16 vCPUs (AMD EPYC, Intel Xeon).", "HSE06 single point, 4 runs (164 atoms): 481 to 994 s each on 16 vCPUs (AMD EPYC, Intel Xeon)."]}